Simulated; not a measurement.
{"material": "amorphous SiO₂/largely crystalline HfO₂ with an oxide layer of 75% Te and 25% Ga", "family": "dipole layers between amorphous silica and largely crystalline hafnia", "design": {"dopant": "Ga", "codopant": "Te", "share": 75}, "added_cations_1e14_per_cm2": {"Ga": 1.81, "Te": 5.44}, "method": "Learned potentials made this structure. NEP89 quenched the two films, and PET-MAD relaxed them, and then, with every mass set to 25 u, melted the middle of the stack at 5000 K, held it at 3200 K for 4.5 ps, cooled it to 1400 K in 9 ps and then to 100 K, and relaxed it. r²SCAN at 500 eV (PAW, Γ point, dipole correction) then relaxed it for up to 12 steps, towards 0.12 eV/Å. Atoms tagged 0 stayed where the potentials put them, and those tagged 2 moved as one body. The undoped stacks' and crystalline oxides' values were calculated beforehand in the DFT code, with the same PAW files. A threshold shift is the vacuum step of a blank, which is the same stack with a layer of HfO₂, less this stack's.", "check_against_measurements": "This method missed its check: for six elements, differences between mean shifts were 0.32 V off, where 0.25 was allowed and predicting no change gives 0.44. That supports a large change's direction, and not its size. The other quantities are unchecked. No measured shift was compared for Ga. No measured shift was compared for Te.", "limits": "There is no silicon channel, gate metal or fixed charge, and the layer was put at the interface by hand. The potentials have no explicit long-range electrostatics. PET-MAD's energies favour large dipoles more than r²SCAN's do, so it probably exaggerates differences between layers. The slab's free faces can set its gap. The melt's height is fixed by an assumed volume for each oxide, which the added thickness mostly repeats.", "note": "This is one small glass. Its step scatters from glass to glass by 0.6 to 1.2 V, depending on the layer, so only the mean of many is a prediction. A state's shares are as the DFT code divides it among the atoms, and another division would give other shares.", "zero_of_the_shifts": "The blank only adds HfO₂ to HfO₂, which should shift nothing, yet its vacuum step lies 0.26 ± 0.05 V from that of the stack with no layer, for an unknown cause. So the zero of these shifts is unsure by about that much, and those from the blank were mostly more negative than the measured ones.", "threshold_shift_of_all_cells_V": {"mean": -0.64, "standard_error": 0.068, "cells": 127, "mean_from_the_stack_with_no_layer": -0.374}, "r2SCAN": {"vacuum_step_hafnia_less_silica_eV": -0.108, "slab_gap_eV": 3.015, "highest_filled_state_shares": {"O": 0.95, "Si": 0.0, "Hf": 0.05, "Te": 0.0, "Ga": 0.0}, "lowest_empty_state_shares": {"O": 0.45, "Si": 0.0, "Hf": 0.02, "Te": 0.52, "Ga": 0.0}, "threshold_shift_V": -1.536, "largest_force_left_eV_per_angstrom": 0.521, "dopants": {"Ga": {"effective_coordination_number": 4.42, "oxygen_bond_angstrom": 1.889, "share_of_its_oxygens_on_Si": 0.22, "share_of_its_oxygens_on_Hf": 0.67}, "Te": {"effective_coordination_number": 3.42, "oxygen_bond_angstrom": 1.934, "share_of_its_oxygens_on_Si": 0.06, "share_of_its_oxygens_on_Hf": 0.56}}, "Si_O_Si_bridges": 47, "oxygens_on_one_Si": 2, "O_O_bonds": 0}, "structure_from_the_learned_potentials": {"cell_angstrom": [10.5, 10.5, 30.0], "elements": "O Si Si O O Si Si O O Si O O Si O O O O O Si O O O O O O O O O Si O O Si O O O Si Si O O O Si O O O Si O O Si O O Si Si Si O Si O O O O Si O O Si Si Si O Si Si O O O O O O Hf O Hf Hf O O O O Hf Hf O Hf O O O O O O Hf Hf O O Hf Hf O O Hf O O Hf Hf O O O O Hf Hf O O Hf O O Hf O O O O O Hf O O Hf O Hf O Hf O O O O Hf O O O Hf O O O O Hf O Te Ga O Te O Ga O O O O O O O Te O Te O O Te Te O O", "tags": "01110100000101101000111101010101000000001111011110100011100101011101100111221122212122111222121122112212222111121121112212121211122222121122112111111111111111111111111", "positions_angstrom": [[0.079, 10.281, 7.826], [6.652, 2.93, 11.857], [7.074, 5.737, 11.031], [1.141, 3.629, 9.965], [1.404, 2.57, 7.622], [7.121, 3.547, 9.194], [5.028, 10.358, 7.19], [2.867, 2.865, 5.512], [10.083, 4.404, 7.846], [9.795, 4.608, 6.234], [2.537, 8.238, 8.595], [8.611, 3.124, 9.728], [1.362, 2.436, 6.001], [2.687, 9.103, 15.354], [3.942, 0.013, 11.125], [9.0, 10.304, 5.667], [7.973, 7.115, 11.051], [5.268, 10.115, 8.77], [1.043, 3.939, 8.422], [8.203, 4.44, 5.883], [8.587, 9.211, 9.434], [5.575, 2.562, 12.944], [10.256, 2.785, 11.937], [0.64, 8.918, 10.212], [4.459, 1.349, 6.887], [1.793, 7.617, 17.695], [0.972, 0.906, 5.61], [4.552, 8.096, 10.264], [0.024, 10.211, 6.189], [1.413, 4.793, 12.278], [4.045, 9.175, 6.658], [2.766, 0.649, 12.119], [6.815, 3.069, 7.666], [0.403, 8.743, 5.668], [2.076, 5.134, 8.027], [9.358, 0.05, 8.878], [3.682, 5.298, 8.249], [0.218, 3.483, 5.474], [10.279, 6.094, 5.785], [7.656, 1.917, 5.548], [4.32, 6.646, 10.912], [0.722, 7.546, 12.513], [9.24, 9.218, 11.979], [2.323, 2.176, 11.756], [0.621, 7.326, 6.408], [3.963, 5.496, 9.83], [7.923, 7.481, 16.414], [5.082, 9.62, 10.309], [6.565, 9.483, 11.075], [2.228, 7.192, 6.197], [0.372, 9.012, 11.805], [4.264, 2.882, 6.358], [7.805, 0.562, 6.412], [8.265, 0.832, 7.957], [9.142, 2.176, 10.933], [6.096, 2.883, 10.298], [7.022, 5.171, 9.489], [6.435, 10.212, 6.408], [4.238, 3.925, 7.616], [1.593, 6.341, 11.801], [4.31, 6.599, 7.496], [1.236, 6.449, 10.224], [3.308, 7.849, 7.206], [1.214, 3.344, 11.531], [1.144, 7.742, 9.235], [9.805, 0.906, 10.174], [7.058, 3.302, 6.096], [8.048, 8.756, 10.896], [3.146, 6.746, 12.024], [5.545, 3.432, 5.479], [0.199, 7.421, 7.992], [7.888, 1.841, 11.906], [9.689, 7.521, 20.906], [2.512, 2.371, 16.531], [4.252, 3.752, 23.0], [0.37, 3.754, 24.475], [8.498, 10.418, 18.927], [0.556, 8.968, 20.448], [5.667, 5.507, 22.518], [3.138, 5.502, 22.712], [2.812, 0.25, 24.523], [2.284, 8.008, 20.314], [6.915, 2.001, 24.101], [1.006, 5.566, 17.431], [8.389, 5.502, 22.713], [6.916, 9.0, 24.101], [7.585, 5.858, 19.676], [1.762, 2.229, 19.098], [0.037, 3.83, 17.705], [8.061, 7.25, 24.524], [5.621, 3.755, 24.472], [5.664, 2.005, 22.515], [3.981, 3.55, 17.222], [1.667, 8.999, 24.102], [6.847, 0.463, 19.951], [9.769, 3.578, 20.717], [1.666, 5.5, 24.103], [4.253, 7.252, 23.002], [5.131, 2.891, 15.762], [5.254, 7.807, 15.283], [1.666, 2.001, 24.101], [0.37, 0.254, 24.474], [4.33, 9.348, 18.816], [9.503, 3.752, 23.001], [9.502, 7.253, 23.001], [0.37, 7.256, 24.477], [0.416, 2.005, 22.517], [0.262, 0.474, 15.871], [1.733, 10.421, 17.792], [8.811, 4.256, 19.045], [5.773, 5.244, 20.286], [3.139, 9.001, 22.713], [4.537, 3.738, 20.935], [0.773, 1.994, 17.254], [8.062, 0.25, 24.523], [9.751, 8.964, 15.243], [3.095, 0.51, 19.174], [7.359, 8.596, 19.261], [2.811, 7.248, 24.525], [3.138, 2.003, 22.712], [9.96, 8.969, 18.654], [8.388, 9.002, 22.713], [1.045, 9.048, 16.489], [2.812, 3.751, 24.526], [1.689, 0.205, 20.604], [9.502, 0.252, 23.0], [4.441, 0.33, 20.884], [5.658, 2.099, 20.379], [9.128, 5.058, 15.429], [4.251, 0.252, 23.0], [5.62, 0.256, 24.473], [0.417, 5.506, 22.518], [8.388, 2.003, 22.711], [5.62, 7.255, 24.476], [5.654, 9.158, 20.273], [0.416, 9.005, 22.517], [6.292, 5.385, 15.614], [5.399, 0.044, 15.035], [6.917, 5.5, 24.102], [5.667, 9.005, 22.518], [4.95, 7.196, 20.663], [4.451, 2.019, 18.719], [8.062, 3.75, 24.525], [0.323, 1.85, 20.414], [7.032, 3.477, 20.042], [3.175, 7.047, 18.972], [8.739, 7.317, 19.348], [0.336, 6.916, 15.862], [9.171, 7.03, 14.964], [1.429, 10.173, 12.273], [4.843, 1.749, 14.411], [7.617, 3.754, 17.443], [4.967, 5.003, 18.47], [2.759, 5.03, 16.65], [9.614, 0.138, 20.819], [2.016, 5.563, 19.21], [9.24, 2.355, 15.759], [8.092, 0.065, 16.933], [7.732, 3.745, 15.597], [5.66, 6.208, 11.654], [4.259, 9.213, 14.333], [7.406, 4.436, 11.989], [9.685, 6.04, 18.416], [8.927, 0.421, 15.298], [6.102, 6.852, 16.714], [3.415, 0.735, 13.609], [9.669, 1.584, 18.709]]}, "structure_after_r2SCAN": {"cell_angstrom": [10.5, 10.5, 30.0], "elements": "O Si Si O O Si Si O O Si O O Si O O O O O Si O O O O O O O O O Si O O Si O O O Si Si O O O Si O O O Si O O Si O O Si Si Si O Si O O O O Si O O Si Si Si O Si Si O O O O O O Hf O Hf Hf O O O O Hf Hf O Hf O O O O O O Hf Hf O O Hf Hf O O Hf O O Hf Hf O O O O Hf Hf O O Hf O O Hf O O O O O Hf O O Hf O Hf O Hf O O O O Hf O O O Hf O O O O Hf O Te Ga O Te O Ga O O O O O O O Te O Te O O Te Te O O", "tags": "01110100000101101000111101010101000000001111011110100011100101011101100111221122212122111222121122112212222111121121112212121211122222121122112111111111111111111111111", "positions_angstrom": [[0.079, 10.281, 7.826], [6.619, 2.966, 11.876], [7.118, 5.742, 11.015], [1.155, 3.597, 9.958], [1.404, 2.57, 7.622], [7.111, 3.553, 9.202], [5.028, 10.358, 7.19], [2.867, 2.865, 5.512], [10.083, 4.404, 7.846], [9.795, 4.608, 6.234], [2.537, 8.238, 8.595], [8.599, 3.103, 9.705], [1.362, 2.436, 6.001], [3.339, 8.851, 15.068], [3.932, -0.007, 11.044], [9.0, 10.304, 5.667], [8.02, 7.11, 11.024], [5.268, 10.115, 8.77], [1.043, 3.939, 8.422], [8.203, 4.44, 5.883], [8.608, 9.2, 9.419], [5.526, 2.66, 12.961], [10.244, 2.783, 11.924], [0.66, 8.923, 10.2], [4.459, 1.349, 6.887], [2.518, 7.623, 17.451], [0.972, 0.906, 5.61], [4.58, 8.072, 10.236], [0.024, 10.211, 6.189], [1.412, 4.784, 12.256], [4.045, 9.175, 6.658], [2.832, 0.63, 12.121], [6.815, 3.069, 7.666], [0.403, 8.743, 5.668], [2.076, 5.134, 8.027], [9.358, 0.05, 8.878], [3.682, 5.298, 8.249], [0.218, 3.483, 5.474], [10.279, 6.094, 5.785], [7.656, 1.917, 5.548], [4.36, 6.629, 10.9], [0.792, 7.55, 12.465], [9.278, 9.204, 11.964], [2.324, 2.157, 11.797], [0.621, 7.326, 6.408], [3.985, 5.48, 9.818], [8.701, 7.5, 16.346], [5.097, 9.599, 10.297], [6.591, 9.467, 11.047], [2.228, 7.192, 6.197], [0.416, 9.025, 11.793], [4.264, 2.882, 6.358], [7.805, 0.562, 6.412], [8.265, 0.832, 7.957], [9.114, 2.178, 10.933], [6.077, 2.916, 10.306], [7.05, 5.183, 9.464], [6.435, 10.212, 6.408], [4.238, 3.925, 7.616], [1.643, 6.319, 11.774], [4.31, 6.599, 7.496], [1.26, 6.44, 10.201], [3.308, 7.849, 7.206], [1.218, 3.32, 11.535], [1.149, 7.739, 9.234], [9.786, 0.905, 10.178], [7.058, 3.302, 6.096], [8.078, 8.748, 10.886], [3.189, 6.71, 12.004], [5.545, 3.432, 5.479], [0.199, 7.421, 7.992], [7.85, 1.856, 11.9], [10.614, 7.576, 20.44], [3.441, 2.453, 15.806], [5.218, 3.778, 22.56], [1.336, 3.781, 24.035], [9.43, 10.488, 18.554], [1.504, 8.98, 20.02], [6.633, 5.533, 22.078], [4.104, 5.528, 22.272], [3.778, 0.276, 24.083], [3.172, 7.873, 20.032], [7.882, 2.027, 23.661], [1.825, 5.592, 16.948], [9.355, 5.528, 22.273], [7.882, 9.026, 23.661], [8.511, 5.89, 19.259], [2.806, 2.329, 18.532], [0.935, 3.82, 17.175], [9.027, 7.276, 24.085], [6.587, 3.781, 24.033], [6.631, 2.031, 22.075], [4.763, 3.734, 17.128], [2.633, 9.025, 23.662], [7.81, 0.502, 19.593], [10.732, 3.557, 20.234], [2.632, 5.527, 23.663], [5.219, 7.278, 22.562], [5.941, 3.185, 15.682], [6.206, 8.146, 14.834], [2.632, 2.027, 23.661], [1.337, 0.28, 24.034], [5.297, 9.341, 18.363], [10.47, 3.778, 22.561], [10.469, 7.279, 22.561], [1.336, 7.282, 24.037], [1.382, 2.031, 22.077], [0.978, 0.528, 15.505], [2.704, 10.534, 17.236], [9.699, 4.281, 18.616], [6.732, 5.289, 19.915], [4.105, 9.027, 22.273], [5.474, 3.76, 20.494], [1.745, 2.009, 16.77], [9.028, 0.276, 24.084], [10.403, 9.001, 15.036], [4.116, 0.482, 18.657], [8.329, 8.659, 18.898], [3.777, 7.274, 24.085], [4.104, 2.029, 22.272], [10.919, 9.047, 18.169], [9.354, 9.028, 22.273], [1.71, 9.064, 16.224], [3.778, 3.777, 24.086], [2.661, 0.211, 20.039], [10.468, 0.278, 22.56], [5.384, 0.344, 20.439], [6.607, 2.122, 19.971], [9.84, 5.096, 15.081], [5.218, 0.278, 22.56], [6.586, 0.282, 24.034], [1.383, 5.532, 22.078], [9.354, 2.029, 22.271], [6.586, 7.281, 24.036], [6.598, 9.173, 19.86], [1.383, 9.031, 22.077], [7.152, 5.665, 15.184], [5.545, 0.359, 15.164], [7.883, 5.527, 23.662], [6.633, 9.031, 22.078], [5.908, 7.228, 20.242], [5.418, 2.004, 18.313], [9.028, 3.777, 24.085], [1.354, 1.892, 19.946], [7.981, 3.513, 19.661], [3.976, 6.997, 18.596], [9.648, 7.344, 18.893], [1.037, 6.94, 15.493], [9.784, 7.058, 14.758], [1.461, 10.182, 12.271], [4.889, 2.048, 14.613], [8.445, 3.841, 17.069], [5.85, 5.088, 18.126], [3.612, 5.107, 16.233], [10.606, 0.198, 20.388], [2.948, 5.427, 18.748], [9.871, 2.408, 15.288], [8.836, 0.196, 16.636], [8.371, 3.83, 15.231], [5.702, 6.199, 11.631], [4.825, 9.488, 14.109], [7.453, 4.437, 11.951], [10.612, 6.036, 18.031], [9.625, 0.488, 14.972], [6.802, 7.1, 16.295], [3.636, 0.661, 13.518], [10.731, 1.548, 18.242]]}, "run_times": ["melt and quench of 2 cells with the learned potential PET-MAD, 64 runs (167 atoms): 2,304 to 5,700 s each on 4 vCPUs (AMD EPYC, Intel Xeon).", "r²SCAN relaxation, 128 runs (167 atoms): 124 to 1,288 s each on 16 vCPUs (AMD EPYC, Intel Xeon).", "HSE06 single point, 3 runs (167 atoms): 437 to 602 s each on 16 vCPUs (AMD EPYC)."]}